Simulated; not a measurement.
{"material": "amorphous Ti₃₉Ta₃₇Zr₂₄ oxide", "nominal_atomic_percent": {"O": 68.6, "Ta": 11.62, "Ti": 12.24, "Zr": 7.54}, "how_its_cells_were_made": "The learned potential PET-MAD-S 1.6 cooled 6 melts of about 102 atoms (starting temperature 4000 to 4400 K) at 87 to 97 K/ps, with its pressure corrected to DFT's, to 45% of their starting temperature, and then to 300 K in a few ps. VASP, in r²SCAN+rVV10 without spin, then relaxed each glass's atoms and volume at 0 K. Springs kept the hot anions from pairing. So fast a quench leaves more disorder than a real glass has, and the composition may really crystallise or unmix.", "cell": "Number 5 of 6. One cell's values scatter about the glass's.", "atoms_in_the_cell": {"O": 70, "Ta": 12, "Ti": 12, "Zr": 8}, "structure": {"method": "A learned potential's quench, last relaxed in r²SCAN+rVV10 by our DFT code.", "cubic_cell_side_angstrom": 10.937, "positions_angstrom": {"O": [[0.2, 6.5, 6.09], [1.36, 1.04, 3.29], [4.5, 3.97, 7.66], [7.83, 0.56, 9.24], [5.08, 10.33, 5.54], [3.14, 2.71, 9.32], [8.61, 9.37, 10.37], [10.22, 4.03, 6.48], [9.26, 5.36, 8.77], [10.3, 4.77, 0.93], [6.86, 6.41, 9.71], [9.44, 5.26, 4.05], [3.99, 6.31, 8.43], [1.11, 9.63, 2.5], [9.99, 10.66, 3.63], [6.39, 5.66, 7.1], [7.12, 8.45, 8.31], [0.98, 5.03, 3.92], [1.31, 7.81, 3.97], [1.03, 6.4, 8.49], [10.01, 7.26, 2.77], [0.54, 2.46, 1.12], [6.13, 7.36, 1.61], [5.45, 3.87, 10.17], [3.36, 1.26, 1.17], [9.49, 7.85, 8.06], [1.89, 6.68, 1.42], [1.86, 8.82, 9.16], [5.53, 2.09, 6.23], [5.04, 4.69, 1.9], [9.16, 2.2, 10.27], [5.99, 2.56, 3.32], [5.27, 8.93, 10.4], [3.78, 1.8, 4.29], [4.06, 8.98, 7.82], [2.75, 3.63, 2.07], [4.08, 8.68, 2.62], [3.02, 0.95, 6.88], [1.73, 8.86, 6.24], [0.3, 3.81, 9.12], [2.61, 9.63, 0.39], [7.78, 4.11, 10.52], [7.38, 3.22, 7.94], [7.43, 0.76, 4.29], [9.98, 2.6, 3.67], [4.28, 6.16, 10.87], [1.37, 2.96, 5.33], [8.24, 6.52, 0.88], [7.76, 4.31, 2.26], [7.81, 3.45, 5.05], [0.59, 0.23, 5.72], [8.41, 10.45, 6.43], [0.07, 8.49, 0.33], [10.4, 0.07, 0.77], [7.1, 9.8, 1.38], [10.72, 10.02, 8.74], [5.47, 1.37, 8.91], [7.21, 8.87, 4.09], [10.05, 8.78, 5.2], [8.67, 1.5, 2.03], [4.0, 7.38, 5.6], [2.64, 5.32, 6.26], [2.54, 4.43, 10.77], [8.37, 6.72, 6.07], [1.5, 0.92, 10.24], [6.71, 1.59, 0.43], [5.07, 4.59, 5.23], [3.41, 5.72, 3.44], [5.18, 10.84, 2.89], [2.69, 10.25, 4.48]], "Ta": [[2.12, 6.25, 4.68], [0.7, 9.7, 4.48], [2.27, 2.43, 0.28], [9.71, 3.97, 10.27], [0.91, 10.06, 10.4], [7.01, 2.39, 9.73], [10.61, 1.24, 2.34], [4.2, 2.07, 7.84], [6.55, 3.74, 6.35], [5.96, 8.94, 2.66], [7.82, 6.72, 7.99], [2.08, 1.3, 5.19]], "Ti": [[3.68, 9.18, 6.13], [8.44, 10.18, 4.7], [0.62, 7.88, 1.9], [10.91, 5.08, 7.84], [9.2, 5.64, 2.11], [9.73, 6.9, 4.97], [10.67, 3.91, 4.76], [5.53, 0.8, 4.49], [4.37, 5.85, 6.63], [3.18, 5.4, 1.4], [3.96, 4.67, 9.51], [7.79, 2.72, 3.27]], "Zr": [[6.43, 5.3, 0.62], [8.67, 9.88, 8.32], [3.72, 8.08, 9.66], [3.12, 10.42, 2.28], [0.55, 8.17, 7.73], [8.3, 0.27, 0.36], [7.07, 8.2, 10.77], [4.28, 3.69, 3.49]]}}, "density": {"method": "The volume that VASP's r²SCAN+rVV10 gave after the learned potential's quench.", "known_error": "It was 4% from the measured density (root mean square) in 45 oxide glasses and dense films.", "g_per_cm3": 5.83}, "thermal_conductivity": {"method": "Calculated by the harmonic theory of Allen and Feldman, in r²SCAN+rVV10 without spin, by our plane-wave PAW DFT code. That relaxed the cell's atoms again at its volume, to 0.003 eV/Å, and found its force constants by perturbation theory, at 500 eV and Γ. They were interpolated to 4×4×4 wavevectors, with the long-ranged forces of the Born charges. A mode's diffusivity sums its couplings to the others by the heat flux, and we gave that sum's delta function a Gaussian's standard deviation of 1.2 meV, which is four spacings of the lower half of the modes. The modes have Bose–Einstein statistics, and the structure is frozen at every temperature. Anharmonicity, the long free paths of sound waves, any electrons' heat and a film's interfaces are left out.", "known_error": "It usually reads low, and it failed its check on films. For about 55 bulk oxide glasses at room temperature, it gave a median 0.8 of the measured value, and 0.65 to 1.1 for eight in ten. About a quarter of those were measured as diffusivities, which we multiplied by our own heat capacities. For 19 oxide and nitride films the median was 0.8 too, but that range was 0.5 to 1.6, and it predicted the changes between one laboratory's films no better than assuming none. In–Zn and In–Ga–Zn oxides read 0.45 to 0.75, and no oxide of Hf or Zr could be checked. Other temperatures are nearly unchecked, and the cold values can be much lower still, as Si₃N₄'s was at 100 K.", "at_300_k_w_per_m_k": 0.797, "along_x_y_and_z_at_300_k_w_per_m_k": [0.762, 0.827, 0.803], "by_temperature_w_per_m_k": {"100 K": 0.366, "150 K": 0.522, "200 K": 0.641, "250 K": 0.731, "300 K": 0.797, "400 K": 0.883, "500 K": 0.933, "600 K": 0.963}}, "dielectric_response": {"method": "Perturbation theory in r²SCAN+rVV10 by our DFT code, on a shifted 2×2×2 mesh, with the ions' part from the harmonic modes at Γ. One soft mode can dominate that part in a cell.", "known_error": "These weren't themselves checked against measurements. In 356 oxide cells both constants were a median 2% above those of a method in VASP, whose static constant erred by about 25% against measured oxides. That one was 1.6 to 1.8 times too high for five of nine films with much La or Zr, and only 0.4 to 0.6 of the four highest measured constants, those of Nb₂O₅, SrTa₂O₆, LaLuO₃ and a bismuth borate.", "electronic_dielectric_constant": 4.7, "static_dielectric_constant": 21.3, "mean_born_charges_e": {"O": -2.51, "Ta": 6.06, "Ti": 5.04, "Zr": 5.36}}, "run_times": ["r²SCAN+rVV10 relaxation, perturbation theory with a field and Allen–Feldman sums in our DFT code (102 atoms): 578 s on 16 vCPUs (AMD EPYC)."]}